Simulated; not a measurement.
{"formula": "LaP", "space_group": "Fm-3m", "property": "point defect", "of": {"defect": "La vacancy"}, "method": {"name": "r²SCAN+rVV10 supercell at one k-point, searched from several starting structures in PBEsol, corrected for its size, and set against HSE06's band edges", "program": "VASP 6.6.1, with our DFT code for the band edges and the permittivity, and pydefect 0.10.1 for the correction", "known_error": "This sort of defect wasn't checked systematically, but donors' levels deeper than 0.1 eV were 0.4 eV from measured ones on average, and anion vacancies' 0.6 eV; formation energies were 0.5 eV off for Schottky and Frenkel pairs, nearly all in halides, and a like calculation of neutral oxygen vacancies was 0.8 eV off; those tests had no host whose gap r²SCAN closes."}, "caution": "Some of these results are doubtful; see the notes after them.", "structure": {"cell": {"a": 6.05}, "sites": [["La", "4a", 0, 0, 0], ["P", "4b", 0.5, 0.5, 0.5]], "relaxed_in": "r²SCAN+rVV10", "starting_structure": "a measured one from the Crystallography Open Database"}, "values": {"host_band_gap_eV": 0.13, "stable_charges": [2, 1], "further_charges_may_be_stable": true, "transition_levels": [{"charges": "+2/+1", "above_valence_band_eV": null, "below_conduction_band_eV": null}], "formation_energy_with_fermi_level_at_valence_band_top_eV": {"+3": 4.02, "+2": 3.78, "+1": null}, "formation_energy_with_fermi_level_in_mid_gap_eV": 3.9, "growth_for_these_energies": {"favours_the_defect": "most", "chemical_potentials_from_elements_at_0_K_eV": {"La": -3.42}, "in_equilibrium_with": ["solid LaP₂ from the Materials Project"]}, "opposite_growth": {"chemical_potentials_from_elements_at_0_K_eV": {"La": -0.11}, "in_equilibrium_with": ["solid La₆P₅ from Alexandria"], "adds_to_formation_energy_eV": 3.31}, "unpaired_electrons": {"+2": 1}}, "ground_state": {"method": "r²SCAN+rVV10", "program": "our DFT code", "energy_above_hull_meV_per_atom": 0, "magnetic_order": "none"}, "notes_on_the_results": {"notes": ["Charges from +3 to −3 were calculated, in a supercell of 54 atoms whose images lie 12.8 Å apart. There, at one mean-value k-point, away from Γ, VASP relaxed 39 defect structures with PBEsol, and then, with r²SCAN+rVV10, the best at each charge that the defect held. A relaxation stops, often at its first step in the second functional, once it is predicted to gain under 4 meV more in the first or 8 meV in the second, and that gain is counted. One that runs out of steps may have up to 50 meV left. The size correction (after Kumagai and Oba) uses a static permittivity of 58. Across a direct gap of only 0.32 eV that permittivity may be too large, and so the correction too small. It may also be unconverged.", "Aligned by the mean electrostatic potential, HSE06's valence-band top lies 0.11 eV below r²SCAN+rVV10's, and its conduction-band bottom 0.03 eV below r²SCAN+rVV10's, whose gap is 0.05 eV with the supercell's settings. Since its bands meet or nearly do, r²SCAN+rVV10's edges needn't be the same states as HSE06's, so whatever rests on them is rough. Unless it is said below, a deep level stays put while those edges move, so its depth changes by that edge's shift.", "The level (+2/+1) isn't given: a further electron may well be held like the one before it, but this method can't show how deeply. It isn't known whether the defect can turn negative.", "At a charge of +2, with one unpaired electron and 39% of the atoms' spin on one P, one P atom nearby moves 2.5 Å, and then has 2 P at 2.18 Å.", "At a charge of −1 or above, the vacancy's holes can bond the anions around it in many ways. So further starting structures brought those anions together, or moved one towards the empty site. The most promising new structures, if any, were also relaxed in r²SCAN+rVV10, and count where it finds them clearly lower. A still lower one isn't ruled out. Much of the conduction-band bottom lies on La, whose 4f levels r²SCAN+rVV10 misplaces, so the defect's levels are less sure than usual.", "These further numbers aren't settled. By r²SCAN+rVV10's own states, at +3, +2, +1, −1, −2 and −3, (+2/+1) lies 0.10 eV inside the conduction band.", "Whether a charge more negative than +1 is stable isn't known, since that turns on an energy that this method can't give.", "These numbers aren't settled, and are only for information. With the Fermi level at the valence-band top, the formation energy came out at 3.90 eV or less at a charge of +1, 4.02 eV or less at 0, 5.05 eV at −2 and 5.31 eV at −3. A bound isn't a run's energy, but that of the next charge with a weakly bound carrier added.", "At a charge of +3, where it isn't stable, the last carriers may be the band's own, which only so small a cell holds near the defect. Only the nearest neighbours are listed, so longer bonds may be left out.", "The remaining notes are on the crystal's structure and ground state.", "The ground state's bands, in r²SCAN+rVV10, touch or overlap only slightly, and that functional can close a real gap."]}, "run_times": {"this_property": ["Our DFT code, r²SCAN single point, 2 runs (2 atoms): 4 s (6×6×6 k-mesh) and 7 s (16×16×16 k-mesh) on 4 vCPUs (AMD EPYC).", "Our DFT code, r²SCAN single point with band energies, 4 runs (2 atoms): from 4 s (9×9×9 k-mesh, bands at 3 k-points) to 6 s (9×9×9 k-mesh, bands at 132 k-points) on 4 vCPUs (AMD EPYC), summing to 20 s.", "Our DFT code, HSE06 single point with band energies, 4 runs (2 atoms, 7×7×7 k-mesh): from 13 s (bands at 2 k-points) to 34 s (bands at 6 k-points) on 16 vCPUs (AMD EPYC), summing to 84 s.", "Our DFT code, r²SCAN DFPT Γ-point phonons, permittivity and Born charges with their ground state (2 atoms, 9×9×9 k-mesh, 14×14×14 k-mesh for the density and further k-points of its own for the field's response): 19 s on 4 vCPUs (AMD EPYC).", "pydefect, finite-size charge corrections, 42 runs: 2 to 4 s each on 4 vCPUs, summing to 1.8 min.", "Its runs, timed or not, include those on the perfect crystal, and any on an element, but not those behind its hull of competing phases."]}}